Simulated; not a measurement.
{"formula": "SrSb2", "space_group": "P2_1/m", "property": "surface energy and work function", "of": {"face": "(0 0 1)", "terminations": ["Sb, with Sb at 0.35 Å beneath it as cut", "Sr, with Sb at 0.95 Å beneath it as cut"]}, "method": {"name": "r²SCAN+rVV10 on a slab", "program": "dft"}, "notes": ["The cut breaks 19.0 Sr–Sb (3.42 to 3.53 Å) bonds per nm², for the two new faces together.", "The slab's two sides differ, so its energy and stress are their means, and any pair of numbers is in the order of the terminations.", "The slab is bare and stoichiometric. A learned potential (PET-OMat) chose its cut and starting positions, from which r²SCAN+rVV10 relaxed it, with its middle held.", "The values leave out spin–orbit coupling."], "caution": "Some of these results are doubtful; see the notes after them.", "values": {"mean_surface_energy_J_per_m2": null, "work_function_eV": null}, "structure": {"cell": {"a": 4.908, "b": 4.296, "c": 9.224, "beta": 100.86}, "sites": [["Sr", "2e", 0.1016, 0.25, 0.2145], ["Sb", "2e", 0.4371, 0.25, 0.8909], ["Sb", "2e", 0.6883, 0.25, 0.4808]], "relaxed_in": "r²SCAN+rVV10", "starting_structure": "a calculated one from the Materials Project", "slab": {"atoms": 24, "thickness_A": 18.1, "surface_cell": {"a": 6.52, "b": 6.52, "gamma": 82.4}}}, "ground_state": {"method": "r²SCAN+rVV10", "program": "dft", "energy_above_hull_meV_per_atom": 0, "magnetic_order": "none"}, "notes_on_the_results": {"notes": ["More than 3.5 Å below the face, neighbouring atoms move 0.5 Å against each other as the slab relaxes, so it may no longer be a piece of this crystal. So its figures are unreliable, and none is given as a value.", "The remaining notes are on the crystal's structure and ground state.", "Learned potentials relaxed some other structures of this formula and put them higher, and DFT didn't calculate them, so one may still be lower.", "The ground state's bands, in r²SCAN+rVV10, touch or overlap only slightly, and that functional can close a real gap."], "on_the_method": {"known_error": "None applies, since it gives no value."}}, "run_times": {"this_property": ["The learned potential PET-OMat, first guess at the structure, which DFT may not use (6 atoms): 8 s on 4 vCPUs (Intel Xeon).", "The learned potential PET-OMat, screening and relaxations of candidate slabs, 3 runs (at most 128 atoms): from 23 s (1 face) to 2.2 min (14 faces) on 16 vCPUs, summing to 3.1 min.", "r²SCAN+rVV10 relaxation in a fixed cell, 4 runs (cell with vacuum): from 21 s (12 atoms, 72 k-points, 7 steps) to 2.3 min (24 atoms, 36 k-points, 8 steps) on 16 vCPUs (AMD EPYC), summing to 3.9 min.", "r²SCAN+rVV10 single point, 8 runs: from 11 s (6 atoms, 1,092 k-points) to 2.2 min (24 atoms, 81 k-points, cell with vacuum) on 16 vCPUs (AMD EPYC), summing to 4.7 min.", "r²SCAN+rVV10 single point with band energies (18 atoms, 78 k-points, bands at 21 k-points, cell with vacuum): 31 s on 16 vCPUs (AMD EPYC).", "Together these used 3.3 vCPU-hours.", "These runs were for 4 cuts of its faces together."]}}